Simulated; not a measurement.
{"formula": "TlGa3Cl8", "space_group": "C2/m", "property": "lattice thermal conductivity", "of": {"temperature_K": 300}, "method": {"name": "harmonic phonons by finite displacements in r²SCAN+rVV10", "program": "Our DFT code for the forces and phonopy 4.13 for the interpolation, with our own scripts for the force constants and sums", "known_error": "In our tests of r²SCAN, 11 of 136 crystals with a measured structure had an imaginary mode, and in 7 crystals whose lowest mode was at 20i to 73i cm⁻¹, VASP's lay within 9 cm⁻¹ of it."}, "notes": ["Wavevectors q are in the reciprocal axes of the conventional cell.", "The vibrations are calculated without spin–orbit coupling, which can shift them with such heavy atoms.", "The remaining notes are on the crystal's structure and ground state.", "Without spin–orbit coupling, the gap in r²SCAN+rVV10 of a halide of Tl or Pb is typically about 10% too narrow.", "With spin–orbit coupling a gap in r²SCAN+rVV10 is usually too narrow, so it needn't be nearer the real one than the gap without."], "caution": "Some of these results are doubtful; see the notes after them.", "values": {"conductivity_W_per_m_K": null}, "structure": {"cell": {"a": 9.829, "b": 7.1, "c": 10.033, "beta": 92.61}, "sites": [["Tl", "2a", 0, 0, 0], ["Ga", "2c", 0, 0, 0.5], ["Ga", "4i", 0.4312, 0, 0.7421], ["Cl", "4i", 0.3097, 0, 0.5554], ["Cl", "4i", 0.3251, 0, 0.9283], ["Cl", "8j", 0.0625, 0.2502, 0.7426]], "relaxed_in": "r²SCAN+rVV10", "starting_structure": "a calculated one from the Alexandria database"}, "ground_state": {"method": "r²SCAN+rVV10", "program": "our DFT code", "energy_above_hull_meV_per_atom": 44, "magnetic_order": "none"}, "notes_on_the_results": {"notes": ["No conductivity was calculated, since the Boltzmann equation needs every phonon to be real.", "There are imaginary modes at 6 of the 6 wavevectors that were calculated. The lowest calculated mode is 37i cm⁻¹ at q = (0, 0, 1/2). It has 77% of its kinetic energy on Cl and 23% on Ga. Cl moves furthest. So the crystal would distort at 0 K, unless zero-point motion prevents it. Heat can make such a structure stable, which harmonic phonons can't show.", "The remaining notes are on the crystal's structure and ground state.", "The crystal's relaxation moved far from the starting structure."]}, "run_times": {"this_property": ["Our DFT code, r²SCAN+rVV10 single point, 27 runs (12 atoms, 32 k-points): 17 to 31 s each on 4 vCPUs (Intel Xeon), summing to 10 min.", "Our DFT code, r²SCAN+rVV10 single point, 74 runs (24 atoms, 16 k-points): 6 to 29 s each on 16 vCPUs, summing to 18 min.", "Our DFT code, r²SCAN DFPT permittivity and Born charges with their ground state (12 atoms, 30 k-points, further k-points of its own for the field's response): 15 s on 16 vCPUs (Intel Xeon).", "phonopy, phonon spectrum and thermal properties from given force constants (12 atoms): 6 s on 4 vCPUs (Intel Xeon).", "phonopy, phonon density of states from given force constants (12 atoms): 2 s on 4 vCPUs (Intel Xeon).", "Together these used 5.6 vCPU-hours."]}}